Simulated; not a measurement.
{"formula": "Cs4KMg3F12", "space_group": "Im-3m", "property": "plasma frequency and Fermi velocity", "method": {"name": "r²SCAN", "program": "The DFT code and BoltzTraP2 26.3.1", "known_error": "In our tests on 28 metals, its plasma frequencies missed the measured ones by 13% in the median and were mostly too high, most of all in the magnets Fe and FeSn, at 1.7 and 2.6 times the measured."}, "notes": ["BoltzTraP2 interpolated the bands from 72 irreducible k-points. The sums over the Fermi surface are at 300 K, without spin–orbit coupling. The plasma frequency is Drude's, unscreened. All electrons are taken to have one mean free path λ, which isn't calculated. Correlations that make electrons heavier are left out.", "These are the figures of the magnetic order that is given, and can change much with that order.", "The remaining notes are on the crystal's structure and ground state.", "Without a U, r²SCAN can turn an insulating oxide or halide with moments into a metal.", "r²SCAN can give a metal moments that are too large, or that the real one lacks, and can choose the wrong order."], "caution": "The crystal's structure or ground state is in some doubt; see the notes after the results.", "structure": {"cell": {"a": 8.73}, "sites": [["Cs", "8c", 0.25, 0.25, 0.25], ["K", "2a", 0, 0, 0], ["Mg", "6b", 0, 0.5, 0.5], ["F", "12d", 0.25, 0, 0.5], ["F", "12e", 0.2848, 0, 0]], "relaxed_in": "r²SCAN", "starting_structure": "a calculated one from the Alexandria database"}, "values": {"plasma_frequency_eV": 0.56, "rms_fermi_velocity_1e5_m_per_s": 0.4, "resistivity_times_mean_free_path_1e-16_ohm_m2": 70.7, "spin_polarisation_of_current_percent": -100}, "ground_state": {"method": "r²SCAN", "program": "dft", "energy_above_hull_meV_per_atom": 71, "magnetic_order": "ferromagnetic", "kind_of_order_is_decided_in_this_method": false}, "notes_on_the_results": {"notes": ["The mean plasma frequency is 0.02 eV for the majority spin and 0.56 eV for the minority spin, which add in squares. In these sums the two spins have 0.00 and 1.24 states per eV and atom. With one relaxation time, the current's spin polarisation is 100%, in favour of the minority spin.", "The remaining notes are on the crystal's structure and ground state.", "The magnetic order is undecided, since the lowest states are too close to rank with confidence.", "The ground state's Fermi level lies less than 0.1 eV below a gap of about 8.2 eV, with 1 hole between them for every 20 atoms. A functional without exact exchange, or a high symmetry, can spread out a carrier that the real crystal traps."]}, "run_times": {"this_property": ["r²SCAN single point with band energies, 5 runs (20 atoms, 7×7×7 k-mesh, spin-polarised): from 14 s (bands at 35 k-points) to 84 s (bands at 320 k-points) on 16 vCPUs, summing to 3.0 min.", "BoltzTraP2, band interpolation and Boltzmann transport, 3 runs (20 atoms, 28 bands): from 12 s (16 irreducible k-points) to 14 s (72 irreducible k-points) on 4 vCPUs (AMD EPYC), summing to 39 s.", "Together these used 50 vCPU-minutes."]}}